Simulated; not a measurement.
{"film": "amorphous In–Ga–Zn oxide (In:Ga:Zn = 5:1:3)", "defect": "one added O", "series": "Added O atoms in amorphous In–Ga–Zn oxide (In:Ga:Zn = 5:1:3), from site to site", "method": "Plane-wave PAW DFT in our DFT code, at the one k-point (¼, ¼, ¼) and at the film's own fixed lattice. r²SCAN found the structures, with the middle of a smooth cutoff at 330 eV in the searches and then at 540 eV. HSE06, DD-PBE0 and HISS are single points at those structures, at 510 eV. DD-PBE0 has 1/ε∞ = 0.255 of exact exchange, by the film's calculated ε∞, and HISS is a double range-separated hybrid. An even number of electrons was relaxed without spin, and then tested for a lower magnetic state in r²SCAN, but in the hybrids only at a peroxide's saddles with a narrow gap. \"HSE06, relaxed\" is no single point, but has each structure converged again in HSE06. At each charge DFT relaxed starting structures about the site. Where a first round of those gave a form of the wanted sort, with an even number of electrons, a learned potential proposed more. The lowest form of that sort was taken, which needn't be the lowest in the cell. Where hops were searched, it then settled, step by step, into any lower minimum that it reaches with its charge kept, either over less than 0.2 eV or, if that minimum is no hop away, by a way no higher than its lowest hop. The film wasn't annealed about it. At −2 the added O is an oxide ion like the rest, and is taken to be the one that is left over when all O are matched to the perfect film's sites by the least movement. At 0 two O are bonded, as a peroxide. The first starts lay within about 3.5 Å of the chosen O, and were followed wherever they relaxed to. The charge −1, which has one hole within 4.2 Å of the added O, was searched from their forms. A single hole counts as trapped if two atoms have at least 0.45 of its spin in r²SCAN, by Hirshfeld's moments. r²SCAN tends to spread a hole, and to distort the film too little about it. It may find none where a hybrid would, and the hybrids' single points may bind one too weakly. That, or a missed form, would make the correlation energy U too low. So a hole was also relaxed in HSE06 directly, with the metals pushed back from one O near the defect, and the spin set there. It began from r²SCAN's lowest minimum, or from the form with no hole, and r²SCAN's starts may include its result. In \"HSE06, relaxed\", levels and comparisons between sites take the lower of the two forms, unless that hole went over 4.2 Å away. Where it's over 0.1 eV the lower, those comparisons leave out the other methods' values that involve this charge, as a film's means always do. They leave out those values in every method where HSE06's hole didn't stay at the defect, and r²SCAN's lies over 0.2 eV above one that spread or went elsewhere. A formation energy has the Fermi level at the same method's conduction edge, counts O from ½O₂ at rest, and has Kumagai and Oba's correction for a charge's images. A level (q/q′) is the Fermi level at which those charges' lowest forms tie. Unless they say otherwise, levels are counted from the same method's conduction edge in the perfect cell, with its atoms at rest, so a positive one is in the band. The valence edge is that cell's highest filled level, and a level under it means that the holes would rather be in the band. Two charges' forms may lie at different places, and what is calculated from both then includes the energy of that move. The edges are from a 2×2×2 mesh through Γ. Electrons that spread over more than a quarter of the atoms are the band's, and give no value. Atoms' charges and spins, lengths and harmonic wavenumbers are r²SCAN's, the last with all but the defect's own atoms held. A free energy adds the ideal gases, those atoms' modes and an O₂'s spin states, less the chosen O's three modes for each O of the film that those atoms include or replace, and no other change in the film's vibrations or edges. To see whether the glass itself had relaxed, each of r²SCAN's forms was undone and relaxed, which can miss a gain. A form one hop away wasn't, and may include one. It's the end of a hop that was recorded, and others may end lower. In, Ga and Zn count as bonded to O, F or N within 2.65, 2.35 and 2.5 Å, and to Cl within 0.35 more. Two anions are bonded within 2.1 Å, or 2.3 with Cl. A metal's count of O leaves out an added O₂. Its bond to O is broken or made if it passes that length by 0.15 Å on both sides. Coordinates are in Å from the middle of the defect's anions, or from the O that has most of a lone hole, as are a form's distances to the chosen site and to other forms. The film's change leaves out any atom that is added or taken out, with its bonds.", "film's_making": "The film is modelled by 6 cubic, periodic and stoichiometric cells of 168 atoms, with no surface and no hydrogen of their own. A learned potential cooled each from a melt, at 10 K/ps from 1,900 to 700 K, at no pressure. 2 more of this film's cells were dropped for beginning to crystallise. r²SCAN relaxed the cells to zero pressure, though a cube keeps a shear stress of about 1 GPa, and aged them: it put a vacancy (neutral, and +2) or a proton at each O, or a hydride beside each metal atom, relaxed, undid that and relaxed again, and kept any form that was over 0.04 eV lower with no O–O or metal–metal bond. A wider search can still find lower ones. A sputtered or ALD film isn't made so, and its structure may differ.", "known_errors": "At 30 sites of ten such defects in three compositions, r²SCAN's search was repeated with up to twice the starts and other random shakes. Of their 55 forms, 51 kept their energy within 0.05 eV. The other four differed by 0.3 to 0.5 eV (20 to 35% of r²SCAN's mean gap), two each way, so a search can miss a lower form. In cells four times as large, relaxed again in r²SCAN at the lower cutoff and with no new search, 55 formation energies moved by 0.13 eV, and 39 levels by 0.12 (root mean squares; both about 9% of that gap). Those of charged added O, of two holes and of two trapped electrons moved by up to 0.5. At the same structures, 16 r²SCAN levels differed in VASP by 0.04 eV, and 47 formation energies by 0.08 (root mean squares; 3 and 6% of that gap). From each method's conduction edge, 27 two-electron levels of added O, and of N, F or Cl in an O's place, lay on average 0.60 eV higher in r²SCAN than in the RPA with G₀W₀'s edge, and 0.42 higher in HSE06 (20 and 14% of G₀W₀'s gap). DD-PBE0's and HISS's differed from the RPA's by 2 and 4% of it (root mean squares).", "lab_check": "No energy or level of this defect in an amorphous film was compared with a measurement, so those and their trends with composition are unchecked. We found no sound measured energy of a peroxide of In, Ga or Zn. In crystals, the enthalpies of making Li₂O₂, SrO₂ and BaO₂ from their metals' oxides and O₂ were compared with measured ones, at 298 K and with r²SCAN's harmonic modes. HSE06's were too high by 0.29 eV for each added O (a root mean square; 49% of their size), which misses our bar of 0.2 eV, DD-PBE0's by 49%, HISS's by 41% and r²SCAN's by 27%. HSE06's changes between metals were off by 17% of the measured changes, within our bar of 50%. HSE06's gap of amorphous InGaZnO₄ is 21% under measured ones, and DD-PBE0's and HISS's are 8 to 9% over.", "cell": {"atoms": "In40 Ga8 Zn24 O96", "side_Å": 12.97, "film's_density_g/cm³": 6.31}, "site": "cell 5, site 89, an O that was chosen at random, apart from its cell's others", "cell's_gap_eV": {"r²SCAN": 0.99, "HSE06": 2.06, "DD-PBE0": 2.79, "HISS": 2.96, "HSE06, relaxed": 2.12}, "calculated_static_permittivity_in_the_correction": 14.3, "charges": [{"charge": "0", "starting_structures": "48", "it_is": "a peroxide ion", "bonds": ["O–O at 1.498 Å"], "its_anions": [{"atom": "O", "its_metals_(and_how_many_O_each_has)": "Ga at 1.92 Å (4 O), In at 2.46 Å (7 O), In at 2.61 Å (6 O)", "Bader_charge_e": -0.76}, {"atom": "O", "its_metals_(and_how_many_O_each_has)": "Zn at 2.11 Å (5 O), In at 2.15 Å (6 O)", "Bader_charge_e": -0.69}], "from_the_chosen_site_Å": 3.22, "film's_change": {"furthest_move": "O by 0.63 Å", "move_over_0.5_Å": "1 O"}, "atoms_within_3.5_Å_xyz": "O -0.70 -0.23 -0.14; O 0.70 0.23 0.14; Zn 0.07 1.38 1.79; In 1.38 -1.80 -0.03; Ga -1.29 0.48 -1.82; In -1.26 -1.89 1.57; O -0.64 -0.12 2.87; O 0.06 1.19 -2.83; O -0.32 -3.02 -0.47; O 0.93 -2.26 2.01; Zn -2.82 1.44 0.55; O 1.84 -1.55 -2.14; O 1.50 2.67 1.31; O -2.60 1.65 -1.39; O -3.04 -0.33 1.49; O -1.55 2.58 1.63; Zn 1.72 0.16 -2.97; O -2.30 -0.92 -2.43", "its_own_atoms'_wavenumbers_cm⁻¹": [874, 469, 421, 276, 192, 190], "formation_energy_eV": {"r²SCAN": 0.92, "HSE06": 1.02, "DD-PBE0": 1.01, "HISS": 0.87, "HSE06, relaxed": 0.98}, "to_add_for_a_free_energy_eV": {"against": "0.2 bar of O₂"}}, {"charge": "−1", "starting_structures": "8, of which 6 trapped their charge on other atoms", "its_anions": [{"atom": "O", "its_metals_(and_how_many_O_each_has)": "In at 2.18 Å (6 O), In at 2.19 Å (6 O), Zn at 2.20 Å (5 O)", "Bader_charge_e": -0.84, "spin": 0.75}], "atoms_with_at_least_0.1_of_the_hole's_spin": [{"atom": "O", "its_metals_(and_how_many_O_each_has)": "In at 2.18 Å (6 O), In at 2.19 Å (6 O), Zn at 2.20 Å (5 O)", "Bader_charge_e": -0.84, "spin": 0.75, "is_the_defect's_own_atom": true}, {"atom": "O", "its_metals_(and_how_many_O_each_has)": "Ga at 1.88 Å (4 O), Zn at 2.09 Å (4 O), In at 2.23 Å (6 O), In at 2.42 Å (7 O)", "Bader_charge_e": -1.26, "spin": 0.1, "from_the_first_Å": 2.55, "is_the_defect's_own_atom": false}], "from_the_chosen_site_Å": 2.51, "film's_change": {"furthest_move": "O by 0.81 Å", "move_over_0.5_Å": "1 O", "bonds_made": "1 In–O"}, "atoms_within_3.5_Å_xyz": "O 0.00 0.00 0.00; In 1.23 1.24 1.29; In -0.67 -2.02 0.52; Zn -0.23 -0.23 -2.18; O -2.39 -0.60 0.67; O 2.54 -0.19 0.40; O -0.16 -2.08 -1.62; O -0.62 2.13 1.91; O 1.43 0.81 -2.43; O -1.96 0.72 -2.14; Ga 2.74 0.00 -1.41; O 1.27 -0.17 2.81; Zn -2.11 0.84 2.15; O 1.29 2.90 -0.08; O 1.32 -2.83 0.82; Ga -3.18 -0.03 -0.95", "formation_energy_eV": {"r²SCAN": 0.24, "HSE06": 0.42, "DD-PBE0": 0.08, "HISS": -0.21, "HSE06, relaxed": 0.39}, "of_which_the_images'_correction_in_r²SCAN_eV": 0.09, "the_hole_as_it_relaxed_in_HSE06_directly,_with_that_method's_lengths_and_spins": {"its_anions": [{"atom": "O", "its_metals_(and_how_many_O_each_has)": "In at 2.19 Å (6 O), In at 2.21 Å (6 O), Zn at 2.26 Å (5 O)", "spin": 0.83}], "atoms_with_at_least_0.1_of_the_hole's_spin": [{"atom": "O", "its_metals_(and_how_many_O_each_has)": "In at 2.19 Å (6 O), In at 2.21 Å (6 O), Zn at 2.26 Å (5 O)", "spin": 0.83, "is_the_defect's_own_atom": true}], "from_the_chosen_site_Å": 2.51, "from_the_other_charges'_forms_Å": {"0": 2.1, "−2": 0.6}, "film's_change": {"furthest_move": "O by 0.81 Å", "move_over_0.5_Å": "1 O", "bonds_broken": "1 In–O", "bonds_made": "1 In–O"}, "formation_energy_eV": {"HSE06, relaxed": 0.39}}}, {"charge": "−2", "starting_structures": "39", "it_is": "an oxide ion", "its_anions": [{"atom": "O", "its_metals_(and_how_many_O_each_has)": "Zn at 2.09 Å (5 O), Ga at 2.10 Å (5 O), In at 2.12 Å (6 O), In at 2.20 Å (6 O)", "Bader_charge_e": -1.31}], "from_the_chosen_site_Å": 2.4, "film's_change": {"furthest_move": "O by 1.19 Å", "move_over_0.5_Å": "1 O", "bonds_made": "1 In–O"}, "atoms_within_3.5_Å_xyz": "O 0.00 0.00 0.00; Zn -0.71 -0.17 -1.96; Ga 1.89 0.07 -0.91; In 0.79 1.22 1.55; In -1.05 -1.78 0.75; O 2.40 -0.16 0.87; O -0.70 -2.06 -1.40; O 0.92 0.92 -2.30; O -2.82 -0.53 0.93; O 0.79 2.91 0.18; O 0.87 -2.77 1.10; O 0.76 -0.17 3.09; O -2.45 0.76 -1.90; O -1.06 2.13 2.17; O 2.41 -1.63 -1.61; Zn 0.51 2.76 -1.81", "its_own_atoms'_wavenumbers_cm⁻¹": [554, 405, 330], "formation_energy_eV": {"r²SCAN": -0.43, "HSE06": -0.5, "DD-PBE0": -1.16, "HISS": -1.45, "HSE06, relaxed": -0.61}, "of_which_the_images'_correction_in_r²SCAN_eV": 0.39, "to_add_for_a_free_energy_eV": {"against": "0.2 bar of O₂", "100 °C": 0.39, "250 °C": 0.54}}], "between_the_charges'_forms_in_r²SCAN_Å": {"0 and −1": 2.1, "0 and −2": 2.7, "−1 and −2": 0.6}, "levels_from_the_conduction_edge_eV": {"(0/−2)": {"r²SCAN": -0.67, "HSE06": -0.76, "DD-PBE0": -1.08, "HISS": -1.16, "HSE06, relaxed": -0.79}, "(0/−1)": {"r²SCAN": -0.68, "HSE06": -0.6, "DD-PBE0": -0.93, "HISS": -1.08, "HSE06, relaxed": -0.59}, "(−1/−2)": {"r²SCAN": -0.67, "HSE06": -0.92, "DD-PBE0": -1.24, "HISS": -1.24, "HSE06, relaxed": -0.99}}, "those_levels_over_the_valence_edge_eV": {"(0/−2)": {"r²SCAN": 0.31, "HSE06": 1.3, "DD-PBE0": 1.71, "HISS": 1.8, "HSE06, relaxed": 1.32}, "(0/−1)": {"r²SCAN": 0.31, "HSE06": 1.46, "DD-PBE0": 1.87, "HISS": 1.88, "HSE06, relaxed": 1.52}, "(−1/−2)": {"r²SCAN": 0.32, "HSE06": 1.13, "DD-PBE0": 1.56, "HISS": 1.72, "HSE06, relaxed": 1.13}}, "correlation_energy_U,_the_second_electron's_level_less_the_first's_eV": {"r²SCAN": 0.01, "HSE06": -0.33, "DD-PBE0": -0.31, "HISS": -0.16, "HSE06, relaxed": -0.4}, "stablest_of_these_charges_at_the_conduction_edge,_before_any_hop": {"r²SCAN": "−2", "HSE06": "−2", "DD-PBE0": "−2", "HISS": "−2", "HSE06, relaxed": "−2"}, "those_methods_agree_on_it": true, "note_on_the_runs": "A run of rough relaxations has up to four, with the time of all and the steps of the longest.", "run_times": ["rough r²SCAN relaxations of a search, in our DFT code, 35 runs (168 to 169 atoms): 130 to 1,167 s each on 4 vCPUs (AMD EPYC, Intel Xeon).", "relaxations with a learned potential, and not DFT, 2 runs (169 atoms): 7 s each on one shared H100.", "r²SCAN relaxation and single point, in our DFT code, 4 runs (168 to 169 atoms): 267 to 574 s each on 8 vCPUs (AMD EPYC, AMD EPYC 9755).", "single points in HSE06, DD-PBE0, HISS, with the search for lower states, in our DFT code, 3 runs (169 atoms): 38 to 149 s each on one H100.", "HSE06 relaxation and single point, in our DFT code, 4 runs (169 atoms): 23 to 61 s each on one H100.", "r²SCAN force constants by finite differences, in our DFT code, 3 runs (168 to 169 atoms): 283 to 649 s each on 8 vCPUs (AMD EPYC, AMD EPYC 9755).", "the molecule O₂ in each method, in our DFT code (2 atoms): 43 s on one H200.", "rough r²SCAN relaxations of a search, in our DFT code (168 atoms): 63 s on 8 vCPUs (AMD EPYC).", "single points in HSE06, DD-PBE0, HISS, with the search for lower states, in our DFT code (168 atoms): 54 s on one H200.", "HSE06 relaxation and single point, in our DFT code (168 atoms): 24 s on one H200.", "single points in r²SCAN, HSE06, DD-PBE0, HISS, with the search for lower states, in our DFT code (168 atoms): 136 s on one H200.", "single points in HSE06, with the search for lower states, in our DFT code (168 atoms): 36 s on one H200."]}